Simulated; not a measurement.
{"formula": "MgNiGe", "space_group": "Pnma", "property": "Bader charges", "method": {"name": "r²SCAN, with Bader's analysis of the density", "program": "our DFT code", "known_error": "In our tests on over 100 crystals, our DFT code's and VASP's mean charges of an element differed by 0.01 e in the median, and by about 0.3 e at most, in perchlorates, where our DFT code's match a calculation with all the electrons."}, "notes": ["A Bader charge is not an oxidation state: in a salt it's usually smaller, and in an alloy it also counts how the atoms share the space.", "Our own script averages the atoms' charges, and gives any maximum of the density on a bond between two like atoms of a non-metal or metalloid to those atoms.", "Electrons between the atoms, as in an electride, count as an atom's unless the density has a maximum there."], "caution": "The crystal's structure or ground state is in some doubt; see the notes after the results.", "structure": {"cell": {"a": 6.449, "b": 4.044, "c": 6.879}, "sites": [["Mg", "4c", 0.0035, 0.25, 0.1886], ["Ni", "4c", 0.3464, 0.25, 0.9444], ["Ge", "4c", 0.2094, 0.25, 0.6175]], "relaxed_in": "r²SCAN", "starting_structure": "a calculated one from the Open Quantum Materials Database"}, "values": {"mean_charges_e": {"Mg": 1.62, "Ni": -0.68, "Ge": -0.94}, "mean_basin_volumes_Å3": {"Mg": 5.9, "Ni": 16.5, "Ge": 22.5}}, "ground_state": {"method": "r²SCAN", "program": "our DFT code", "energy_above_hull_meV_per_atom": 0, "magnetic_order": "none"}, "notes_on_the_results": {"notes": ["The remaining notes are on the crystal's structure and ground state.", "The crystal's relaxation moved far from the starting structure."]}, "run_times": {"this_property": ["Our DFT code, r²SCAN single point with Bader charges (12 atoms, 480 k-points): 46 s on 4 vCPUs (AMD EPYC)."]}}